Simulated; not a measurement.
{"formula": "LaPO4", "space_group": "P2_1/c", "property": "relaxed structure and ground state", "method": {"name": "RPBE", "program": "dft", "in_general": "The crystal is relaxed with density functional theory in a plane-wave PAW code, using RPBE, a GGA functional, with spin. DFT starts from a learned potential's guess (PET-MAD or PET-OMat) where that lies near the starting structure, and from the starting structure too where the guess goes far. A few collinear magnetic orders are tried wherever a moment survives, and the relaxation keeps the starting symmetry unless such an order lowers it. All this is at 0 K, for perfectly ordered crystals, without zero-point energy, spin–orbit coupling, a Hubbard U or long-range dispersion forces."}, "values": {"volume_Å3_per_atom": 13.68, "density_g_per_cm3": 4.73, "formation_energy_eV_per_atom": -2.843, "band_gap_eV": 4.32, "least_direct_gap_eV": 4.32, "magnetic_order": "none"}, "structure": {"cell": {"a": 6.585, "b": 7.25, "c": 8.424, "beta": 125.29}, "sites": [["La", "4e", 0.1926, 0.1585, 0.29], ["P", "4e", 0.3047, 0.66, 0.1962], ["O", "4e", 0.1169, 0.6741, 0.6203], ["O", "4e", 0.1889, 0.5061, 0.2504], ["O", "4e", 0.3358, 0.5999, 0.0331], ["O", "4e", 0.4253, 0.2104, 0.1309]], "relaxed_in": "RPBE", "starting_structure": "a measured one from the Crystallography Open Database", "before_relaxation": {"space_group": "P2_1/c", "cell": {"a": 6.503, "b": 7.071, "c": 8.28, "beta": 126.59}, "sites": [["La", "4e", 0.1809, 0.1603, 0.2815], ["P", "4e", 0.3074, 0.6639, 0.1953], ["O", "4e", 0.1165, 0.6685, 0.6201], ["O", "4e", 0.1974, 0.5077, 0.2497], ["O", "4e", 0.327, 0.6071, 0.0252], ["O", "4e", 0.4176, 0.2168, 0.1277]]}}, "measured": ["Measured at an unlisted temperature: a = 6.503 Å, b = 7.071 Å, c = 8.280 Å and β = 126.59° (Ni et al., American Mineralogist 80, 21, 1995; COD 9001647). The relaxed volume is 7.4% larger. In the measured cell, the relaxed fractional coordinates put every atom within 0.08 Å of its measured place."], "notes_on_the_results": {"notes": ["Relaxed LaPO₄: space group P2_1/c, 24 atoms in the primitive cell, 13.68 Å³ per atom, 4.73 g/cm³", "Neighbours: La has 9 O at 2.52 to 2.82 Å [1 more O at 3.41 Å]. P has 4 O (3 at 1.56 and 1 at 1.57 Å). O1 has 1 P at 1.57 Å and 3 La (1 at 2.70 and 2 at 2.82 Å). O2 has 1 P at 1.56 Å and 2 La at 2.54 and 2.58 Å. O3 has 1 P at 1.56 Å and 2 La at 2.52 and 2.59 Å. O4 has 1 P at 1.56 Å and 2 La at 2.53 and 2.58 Å.", "Formation energy: −2.843 eV per atom, from double hcp La (space group P6_3/mmc), black P (space group Cmce; measured enthalpies start from red P or else from white P, which lies higher) and O₂ molecules.", "Magnetism: no moments survive from a start with parallel spins.", "Band gap (RPBE): 4.32 eV, direct, at the zone-boundary point k = (0.5, 0, 0). Here k is in the reciprocal axes of the conventional cell."]}, "run_times": {"this_calculation": ["RPBE single point (24 atoms, 36 k-points, spin-polarised): 20 s on 4 vCPUs (Intel Xeon).", "RPBE single point (24 atoms, 126 k-points): 5 s on 16 vCPUs (Intel Xeon).", "RPBE relaxation (24 atoms, 36 k-points, 9 steps): 47 s on 16 vCPUs (Intel Xeon).", "RPBE single point with band energies (24 atoms, 36 k-points, bands at 77 k-points): 10 s on 16 vCPUs (Intel Xeon).", "RPBE single point with band energies (24 atoms, 36 k-points, bands at 15 k-points): 14 s on 4 vCPUs (Intel Xeon).", "Together these used 19 vCPU-minutes."]}}